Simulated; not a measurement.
{"material": "amorphous Hf₀.₉Sc₀.₁O₁.₉₅ on AlGaAs₂", "family": "amorphous insulators on silicon, germanium and other cubic channels", "design": {"channel": "AlGaAs2", "host": "Hf", "guest": "Sc", "share": 0.1, "nitrogen": 0}, "what": "one cell of amorphous Hf₀.₉Sc₀.₁O₁.₉₅", "formula": "Hf32Sc4O70", "method": "Quenched from the melt with the learned potential PET-MAD, which also gave the vibrations, and relaxed with its cell in r²SCAN (our DFT code). The gap with vibrations is from one snapshot, so its difference from the gap at rest is noisy. A gap is at Γ. It passes over one filled level for every 20 anions, and up to as many empty ones that are spread over fewer than ten atoms. The optical permittivity is from r²SCAN in VASP.", "check_against_measurements": {"summary": "This method failed its check, against internal photoemission from one group on 12 channels and photoemission from seven groups on silicon. Between channels, a change in the insulator's conduction edge over the channel's valence edge was 0.68 eV off (root mean square), where 0.5 was allowed and predicting no change gives 0.70. A change of insulator was 0.69 eV off for electrons, against 0.64, and 0.87 for holes, against 0.92. Without silica, both were about twice as far off as predicting no change. Against internal photoemission, the conduction edges of insulators other than silica lay 0.5 eV too low on silicon, on average, and 0.5 eV too high on germanium. Barriers for holes were 0.7 eV too high on average, and Al₂O₃'s and HfO₂'s on silicon 0.9 to 2.3 eV too high. Nine of the alloy channels weren't compared, SiGe among them. The channel's gap, which the barrier for electrons subtracts, is unchecked, as are the density, the permittivity and the bonds.", "properties": {}}, "caveats": ["By our own rule, a cell is partly crystallised if its cations' strongest Bragg peak is over half a perfect crystal's. Glassy ones have 0.15 to 0.4 of it, and some lie between.", "The hybrid's gaps of these glasses can miss those of real films by about 2 eV either way. Silica's is 9.9 eV against a measured 8.9 (Afanas'ev and Stesmans, 2000)."], "quench_ps": 13.8, "partly_crystallised": false, "density_g_cm3": 8.564, "optical_permittivity_zz": 4.155, "gap_ev": {"r2scan": 4.623, "hse06": 5.725, "dielectric_dependent_pbe0": 6.394, "dielectric_dependent_pbe0_with_vibrations": 5.83}, "cations": {"Hf": {"anions_around": 6.312, "median_bond_angstrom": 2.105}, "Sc": {"anions_around": 6.5, "median_bond_angstrom": 2.13}}, "largest_force_left_ev_angstrom": 0.056, "structure_from_learned_potential": {"lattice_angstrom": [[11.138, 0.0, 0.0], [0.0, 11.138, 0.0], [0.0, 0.0, 11.138]], "sites_fractional": [["O", 0.3353, 0.812, 0.163], ["O", 0.3044, 0.3875, 0.412], ["O", 0.1097, 0.2868, 0.9211], ["O", 0.5029, 0.5768, 0.0027], ["O", 0.3714, 0.7293, 0.4953], ["O", 0.5653, 0.6498, 0.334], ["Hf", 0.2752, 0.427, 0.5942], ["Hf", 0.9639, 0.941, 0.4068], ["Hf", 0.706, 0.705, 0.4233], ["Hf", 0.1837, 0.3948, 0.0554], ["Hf", 0.4451, 0.4771, 0.8605], ["Hf", 0.4307, 0.7827, 0.3247], ["Hf", 0.5314, 0.1818, 0.8297], ["O", 0.1786, 0.1559, 0.3643], ["O", 0.1838, 0.5759, 0.1247], ["O", 0.3042, 0.9589, 0.6287], ["Hf", 0.7922, 0.9768, 0.8521], ["O", 0.3694, 0.1093, 0.8734], ["O", 0.5269, 0.0208, 0.7318], ["Hf", 0.6747, 0.2867, 0.2448], ["O", 0.0167, 0.4132, 0.438], ["O", 0.8924, 0.3168, 0.8416], ["Sc", 0.6858, 0.5093, 0.0465], ["Hf", 0.2291, 0.1104, 0.5339], ["O", 0.187, 0.2668, 0.6083], ["O", 0.2992, 0.7316, 0.8995], ["O", 0.1285, 0.4618, 0.7182], ["O", 0.8313, 0.5803, 0.4189], ["O", 0.7661, 0.577, 0.8932], ["Sc", 0.8554, 0.736, 0.9544], ["Sc", 0.3414, 0.6569, 0.057], ["Hf", 0.0109, 0.6119, 0.4889], ["O", 0.5807, 0.8748, 0.2236], ["Hf", 0.956, 0.9757, 0.1074], ["O", 0.0294, 0.6386, 0.9266], ["O", 0.465, 0.8058, 0.7089], ["O", 0.9569, 0.8945, 0.8743], ["O", 0.5322, 0.3373, 0.9206], ["Hf", 0.2013, 0.5124, 0.3113], ["O", 0.4969, 0.2893, 0.3022], ["O", 0.044, 0.7827, 0.4612], ["O", 0.6506, 0.0646, 0.4942], ["O", 0.3714, 0.0776, 0.2125], ["Hf", 0.2439, 0.9594, 0.2102], ["O", 0.5692, 0.5375, 0.7395], ["O", 0.8167, 0.6171, 0.108], ["O", 0.843, 0.9735, 0.2507], ["Hf", 0.0686, 0.9412, 0.7436], ["O", 0.2681, 0.2339, 0.0748], ["O", 0.0881, 0.9821, 0.5524], ["Hf", 0.6052, 0.9733, 0.0712], ["O", 0.4785, 0.9026, 0.9763], ["O", 0.8415, 0.3203, 0.3117], ["Hf", 0.4733, 0.4781, 0.3173], ["O", 0.4223, 0.3436, 0.7023], ["O", 0.7471, 0.3271, 0.0766], ["O", 0.0683, 0.95, 0.2675], ["O", 0.3355, 0.5684, 0.7078], ["O", 0.7994, 0.8565, 0.4303], ["O", 0.402, 0.1264, 0.5013], ["Hf", 0.1674, 0.6284, 0.8144], ["O", 0.0925, 0.1228, 0.7697], ["O", 0.6815, 0.3063, 0.4675], ["O", 0.1434, 0.35, 0.24], ["O", 0.8573, 0.0302, 0.6913], ["O", 0.486, 0.491, 0.5077], ["Hf", 0.6814, 0.9786, 0.3377], ["Hf", 0.3226, 0.246, 0.2578], ["Hf", 0.3807, 0.9069, 0.8302], ["Hf", 0.8383, 0.4053, 0.4785], ["O", 0.7437, 0.4647, 0.6243], ["O", 0.6233, 0.4591, 0.2177], ["Hf", 0.036, 0.3014, 0.7413], ["Sc", 0.2151, 0.8172, 0.5303], ["O", 0.9063, 0.285, 0.6045], ["Hf", 0.998, 0.6138, 0.1238], ["O", 0.9989, 0.4287, 0.0719], ["Hf", 0.9063, 0.2761, 0.012], ["O", 0.6527, 0.2258, 0.6957], ["O", 0.5572, 0.8668, 0.442], ["O", 0.3507, 0.618, 0.2885], ["Hf", 0.5871, 0.3794, 0.6147], ["O", 0.9222, 0.6212, 0.6444], ["O", 0.3455, 0.4226, 0.1858], ["Hf", 0.4728, 0.6565, 0.6217], ["O", 0.2056, 0.9486, 0.8562], ["O", 0.9089, 0.1153, 0.4375], ["O", 0.8902, 0.0914, 0.9719], ["O", 0.9778, 0.1779, 0.164], ["O", 0.042, 0.6053, 0.2996], ["O", 0.2737, 0.4948, 0.9279], ["O", 0.975, 0.7943, 0.0981], ["Hf", 0.7851, 0.1496, 0.5826], ["O", 0.7631, 0.7982, 0.7997], ["O", 0.6532, 0.6915, 0.5867], ["O", 0.7583, 0.8934, 0.0227], ["Hf", 0.7606, 0.6231, 0.7239], ["Hf", 0.4829, 0.9823, 0.5673], ["Hf", 0.2009, 0.1239, 0.9344], ["O", 0.1399, 0.7701, 0.6987], ["O", 0.6465, 0.107, 0.206], ["O", 0.2918, 0.9041, 0.3807], ["O", 0.6494, 0.0865, 0.9267], ["O", 0.1391, 0.0168, 0.0658], ["O", 0.1885, 0.5726, 0.4968], ["Hf", 0.0125, 0.2473, 0.3215]]}, "structure_after_r2scan": {"lattice_angstrom": [[10.936, -0.027, 0.122], [-0.027, 11.328, -0.106], [0.122, -0.106, 10.977]], "sites_fractional": [["O", 0.3312, 0.81, 0.1687], ["O", 0.3045, 0.3848, 0.4062], ["O", 0.1033, 0.2801, 0.9195], ["O", 0.4948, 0.5789, 0.0051], ["O", 0.3683, 0.7335, 0.4996], ["O", 0.5634, 0.6498, 0.3368], ["Hf", 0.2802, 0.4253, 0.5908], ["Hf", 0.9713, 0.9356, 0.4032], ["Hf", 0.7135, 0.7011, 0.4149], ["Hf", 0.1752, 0.3924, 0.05], ["Hf", 0.4387, 0.4852, 0.8571], ["Hf", 0.4301, 0.7834, 0.3294], ["Hf", 0.5414, 0.2004, 0.8249], ["O", 0.2052, 0.1421, 0.3491], ["O", 0.1728, 0.5657, 0.1267], ["O", 0.3258, 0.9545, 0.6386], ["Hf", 0.7627, 0.9766, 0.8611], ["O", 0.3739, 0.1406, 0.8312], ["O", 0.635, 0.0316, 0.721], ["Hf", 0.6725, 0.2865, 0.2487], ["O", 0.0232, 0.408, 0.4275], ["O", 0.885, 0.2943, 0.8365], ["Sc", 0.6728, 0.4951, 0.0409], ["Hf", 0.254, 0.1006, 0.5293], ["O", 0.1982, 0.2577, 0.598], ["O", 0.2803, 0.7157, 0.9137], ["O", 0.1265, 0.4496, 0.7165], ["O", 0.8369, 0.5765, 0.431], ["O", 0.7562, 0.5824, 0.8976], ["Sc", 0.8164, 0.7462, 0.9779], ["Sc", 0.3328, 0.6438, 0.0778], ["Hf", 0.0146, 0.6177, 0.4929], ["O", 0.5654, 0.8821, 0.2245], ["Hf", 0.9678, 0.9753, 0.0945], ["O", 0.0231, 0.6291, 0.934], ["O", 0.4847, 0.8183, 0.7133], ["O", 0.945, 0.9019, 0.9002], ["O", 0.5479, 0.3558, 0.9133], ["Hf", 0.1916, 0.5027, 0.311], ["O", 0.4908, 0.2872, 0.2945], ["O", 0.049, 0.784, 0.4714], ["O", 0.6753, 0.0705, 0.4815], ["O", 0.3936, 0.0775, 0.1769], ["Hf", 0.253, 0.9651, 0.2105], ["O", 0.5695, 0.5503, 0.7383], ["O", 0.7989, 0.6124, 0.1181], ["O", 0.8525, 0.9767, 0.2448], ["Hf", 0.0483, 0.9458, 0.7502], ["O", 0.2819, 0.2419, 0.0557], ["O", 0.1047, 0.9798, 0.5572], ["Hf", 0.5493, 0.9946, 0.0785], ["O", 0.4305, 0.9265, 0.963], ["O", 0.8417, 0.2917, 0.3247], ["Hf", 0.4695, 0.4782, 0.3203], ["O", 0.4232, 0.3585, 0.7023], ["O", 0.7459, 0.3226, 0.0793], ["O", 0.0775, 0.9364, 0.2602], ["O", 0.3327, 0.5798, 0.7115], ["O", 0.8064, 0.8501, 0.4186], ["O", 0.432, 0.1178, 0.5266], ["Hf", 0.1477, 0.6179, 0.8074], ["O", 0.0913, 0.1212, 0.7674], ["O", 0.6592, 0.3642, 0.4416], ["O", 0.1463, 0.3382, 0.2339], ["O", 0.8759, 0.0168, 0.7013], ["O", 0.466, 0.5022, 0.5148], ["Hf", 0.6878, 0.977, 0.3253], ["Hf", 0.3262, 0.2473, 0.2372], ["Hf", 0.3397, 0.8596, 0.829], ["Hf", 0.8429, 0.4005, 0.4774], ["O", 0.7595, 0.4639, 0.6342], ["O", 0.6174, 0.4561, 0.2131], ["Hf", 0.0356, 0.2905, 0.7345], ["Sc", 0.2189, 0.8288, 0.5398], ["O", 0.9044, 0.2747, 0.597], ["Hf", 0.9835, 0.6115, 0.1224], ["O", 0.9883, 0.4241, 0.0742], ["Hf", 0.9046, 0.2653, 0.0116], ["O", 0.6521, 0.2464, 0.6778], ["O", 0.565, 0.8675, 0.45], ["O", 0.3451, 0.6177, 0.2878], ["Hf", 0.5904, 0.4004, 0.6119], ["O", 0.9478, 0.6253, 0.6664], ["O", 0.3451, 0.4274, 0.1807], ["Hf", 0.4752, 0.6644, 0.6217], ["O", 0.1949, 0.9586, 0.8563], ["O", 0.9358, 0.1048, 0.4428], ["O", 0.8666, 0.0876, 0.9813], ["O", 0.9861, 0.172, 0.1602], ["O", 0.038, 0.6078, 0.3019], ["O", 0.2634, 0.4884, 0.9207], ["O", 0.9531, 0.7906, 0.1034], ["Hf", 0.7873, 0.1335, 0.6046], ["O", 0.767, 0.7963, 0.7988], ["O", 0.6618, 0.6852, 0.582], ["O", 0.7029, 0.8916, 0.0141], ["Hf", 0.77, 0.6279, 0.7286], ["Hf", 0.5148, 0.9756, 0.5908], ["Hf", 0.2144, 0.1294, 0.9207], ["O", 0.1532, 0.7799, 0.7136], ["O", 0.6453, 0.1091, 0.211], ["O", 0.3029, 0.9188, 0.3855], ["O", 0.6218, 0.1006, 0.9454], ["O", 0.1525, 0.0256, 0.0658], ["O", 0.1873, 0.5657, 0.4999], ["Hf", 0.0179, 0.2318, 0.3245]]}, "run_times": ["r²SCAN and HSE06 on the channel's crystal in our DFT code (8 atoms): 41 s on 16 vCPUs (AMD EPYC).", "melt, quench and vibrations of the glass with PET-MAD, 6 runs (106 atoms): 2,211 to 2,326 s each on 4 vCPUs (AMD EPYC).", "r²SCAN relaxation of the glass in our DFT code, 6 runs (106 atoms): 157 to 809 s each on 16 vCPUs (AMD EPYC, Intel Xeon).", "levels of the glass in our DFT code, once with HSE06 and twice with dielectric-dependent PBE0, 6 runs (106 atoms): 526 to 819 s each on 16 vCPUs (AMD EPYC, Intel Xeon).", "melt and quench of the insulator on the channel with PET-MAD, 10 runs (227 atoms): 1,003 to 1,336 s each on 16 vCPUs (AMD EPYC).", "r²SCAN relaxation of the stack in our DFT code, 10 runs (227 atoms): 254 to 584 s each on 16 vCPUs (Intel Xeon)."]}